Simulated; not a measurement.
{"subject": "BP with Si on 6.25% of the B sites (2.7×10²¹ cm⁻³)", "series": ["Dopants on 6.25% of the B sites of BP (2.7×10²¹ cm⁻³)", "Si on B in BP"], "host": {"name": "BP", "space_group": "F-43m", "conventional_vectors_ang": {"a": [4.536, 0.0, 0.0], "b": [0.0, 4.536, 0.0], "c": [0.0, 0.0, 4.536]}, "about": "Its lattice was relaxed beforehand in our DFT code, with r²SCAN.", "conduction_edge_at": "0.82 of the way from Γ to X", "valence_edge_at": "Γ"}, "cell": {"about": "One neutral dopant in a periodic cell with the undoped lattice, so the dopants form an ordered array, all of them substitutional, with no pairs, clusters or compensating defects. It doesn't show whether so much can be dissolved, or how much of it would be active in a real sample. In particular, one neutral dopant can't form a negative DX centre by taking another's electron.", "formula": "B15P16Si", "nearest_dopants_apart_ang": 7.9, "vectors_ang": [[-4.536, 4.536, 4.536], [4.536, -4.536, 4.536], [4.536, 4.536, -4.536]]}, "structure": {"method": "r²SCAN in VASP 6.6.1 (our patched build), on a k-mesh of 4×4×4, shifted off Γ, with our own optimiser. PBEsol first relaxed 6 starts with no symmetry in a cell of 64 atoms: the dopant on its site, with its neighbours moved out or in, with a bond broken in either of two ways, and shaken. r²SCAN then relaxed the lowest few there, each with the symmetry that it nearly had, and the best once more with no symmetry and a bond stretched. The lowest, and up to three others that might be lower at this concentration, were then relaxed in this cell. A form with less symmetry is taken only if it's lower by about 0.03 eV. In r²SCAN, a dopant whose valence differs from the replaced atom's began with a moment, and unless one is given lost it, or was lower without it. A hybrid's own relaxation, which wasn't run, might trap a carrier that this leaves free. On a k-mesh of 6×6×6, shifted off Γ, the best form's forces were large, so it was relaxed again there.", "site": "B site, beside 4 P", "point_group": "-43m", "keeps_the_site's_symmetry": true, "dopant's_move_ang": 0.0, "bonds_ang": ["P 2.162", "P 2.162", "P 2.162", "P 2.162"], "the_replaced_atom's_bonds_ang": ["P 1.964", "P 1.964", "P 1.964", "P 1.964"], "atoms_near_the_dopant_ang": ["Si 0.000 0.000 0.000", "P 1.248 -1.248 -1.248", "P -1.248 1.248 -1.248", "P -1.248 -1.248 1.248", "P 1.248 1.248 1.248", "B 0.005 -2.298 2.298", "B 0.005 2.298 -2.298", "B -2.298 0.005 2.298", "B 2.298 2.298 -0.005", "B 2.298 -0.005 2.298", "B -2.298 2.298 0.005", "B -0.005 2.298 2.298", "B -0.005 -2.298 -2.298", "B 2.298 0.005 -2.298", "B 2.298 -2.298 0.005", "B -2.298 -0.005 -2.298", "B -2.298 -2.298 -0.005", "P -1.118 1.118 3.407", "P -1.118 -1.118 -3.407", "P -1.118 -3.407 -1.118", "P -1.118 3.407 1.118", "P 1.118 -3.407 1.118", "P -3.407 -1.118 -1.118", "P 1.118 1.118 -3.407", "P 3.407 1.118 -1.118", "P 3.407 -1.118 1.118", "P 1.118 -1.118 3.407", "P -3.407 1.118 1.118", "P 1.118 3.407 -1.118"]}, "lattice_strain": {"method": "r²SCAN in VASP 6.6.1 (our patched build): the doped cell's stress, less the undoped cell's and corrected for the plane waves' cutoff and the forces left on its atoms, over the host's stiffness. This is the strain that would free the cell, to first order, averaged over the dopant's orientations. It includes the free carriers' own effect. The bands below are at the undoped lattice, and the gap's further change is the undoped host's under this strain, in r²SCAN.", "known_error": "Against measured lattices, for 17 dopants in Si, Ge, diamond, GaAs, GaSb and two oxides, the median error in the strain over the dopants' density was 0.25 Å³, or 9%, with every sign right, which passed our check. In those oxides, Nb's in SrTiO₃ was 1% too large, and Sn's in In₂O₃ 37% too small. It has no layered host.", "mean_linear_strain_percent": 1.019, "linear_strain_over_the_dopants'_density_ang3": 3.81, "gap's_further_change_eV": 0.042}, "bands": {"method": "Each method is a self-consistent run in VASP 6.6.1 (our patched build) on the structure above, with a Gaussian smearing of 0.08 eV and no spin–orbit coupling. Our own script unfolds its orbitals by projecting them on the host's Bloch states. A doped cell's band edge is where most of the weight of the host's edge state has gone, so the dopant's own states may lie in the gap beyond it. Where the dopant splits degenerate states, an edge or valley is the mean of those that fold onto one k-point of the cell. Changes are from the same cell with no dopant, and an edge's own shift is against the mean potential at the cores of the host's atoms beyond the dopant's neighbours. A share on an atom is that of the weight within all the atoms' spheres. Carriers count as free where over half of their orbital (or 35%, if that gives a whole number of them) lies on the host's few states nearest the edge, or nearly all on its nearest dozen, and the edge itself holds some. Two filled orbitals that share one such state evenly count as one. The plane waves reach 330 eV, with the PAW files B_GW, P_GW and Si_GW. The undoped host's Fermi surface for that many carriers comes from fine k-meshes of its primitive cell, in the same method, at 0 K, and gives the rigid bands' values. The unfolded band's shift and slope at 4 pairs of k-points then give the values with the dopant, and those with the same carriers in a uniform background in its place. Those points lie away from the array's Bragg planes, on HSE06's surface for the nearest of 0.5, 1, 2 or 3 carriers in the cell. An ordered array also slows an orbital just by mixing in the host's states that it folds nearby, as a random alloy wouldn't. So the slope is divided by that which the same mixture of up to 14 of the nearest would have in the rigid bands. The Fermi level and the edges keep the array's repulsion between those states, except among nearly level ones, whose mean is taken. The optical mass is ne²/ε₀ωp², with ωp unscreened, so a measured plasma edge lies lower by about √ε∞. It has no enhancement by phonons. None of these functionals has the carriers' dynamical screening, which narrows a real doped crystal's gap, and only the hybrid has part of their exchange. The array folds host states near the conduction edge onto each other, and the dopant's self-consistent potential mixes them. The scattering potential is the root-mean-square matrix element between those that first become nearly level, about 0.10 eV from the edge and 1.39 Å⁻¹ apart, times the cell's volume. Where a second band is nearly level at the same wavevector, the mean includes the element with it too, which may be zero by symmetry. In the Born approximation the rate of scattering between them goes as its square. It isn't a mobility, and says nothing of scattering between other states. It's left out where the dopant mixes them strongly with further levels.", "known_error": "The masses missed our check against measured plasma energies: for 10 pairs of host and dopant, HSE06's median error was 32%, and the meta-GGAs' 19 to 34%. In HSE06, Mo in In₂O₃ got no mass, and counts as a miss. P in Ge was within 1%, Sn in In₂O₃ about 10% too light, C in GaAs 45% too heavy, and Nb in SrTiO₃ 65% too light. Two labs' masses for Al in ZnO themselves differ by a factor of 1.8. The rise of the absorption edge, or of the Fermi level over the valence edge, missed our check: for 10 donors in oxides and GaN, HSE06's was always above the measured one, by a median of 0.24 eV, or 82%, and the meta-GGAs' by 0.23 to 0.29 eV. It had the right order in 39 of the 41 pairs of one lab's samples that differ by over 0.05 eV. The gap's narrowing by carriers missed our check: for Si in β-Ga₂O₃ and Zn in GaAs, HSE06 gave only about 12% of that inferred from measurements, and the meta-GGAs about 5%. In our tests on F in ZnO and Al in Si, a cutoff of 620 eV with finer grids moved the meta-GGAs' change of gap, Fermi level and mass by at most 1%. For Al in 54 atoms of Si, a finer k-mesh moved HSE06's by 3%, 1% and under 1%. The array's shape matters. For 147 dopants in two shapes of cell, scaled to one concentration, r²SCAN's change of gap differed by a median of 0.012 eV (28% of it), and for one in ten by over 0.04 eV, or more than its own size. Between two shapes of cell, for 120 donors and acceptors in r²SCAN, the dopant's effect on the Fermi level differed by a median of 0.006 eV (2% of its depth), and for one in ten by over 0.04 eV (9%). Its effect on the mass differed by under 4% of the mass for nine in ten.", "HSE06, a screened hybrid": {"k_mesh": "3×3×3, through Γ", "spin": "It was run without spin.", "outcome": "Each dopant gives 1 free electron to the host's conduction band, or 2.7×10²¹ cm⁻³.", "undoped_gap_eV": 1.962, "gap_change_eV": -0.179, "conduction_edge": {"shift_eV": -0.265, "weight_kept_percent": 98, "on_the_dopant_percent": 5.9}, "valence_edge": {"shift_eV": -0.085, "weight_kept_percent": 99, "on_the_dopant_percent": 2.5}, "free_electrons": {"with_the_dopant": {"fermi_level_above_the_conduction_edge_eV": 0.488, "fermi_level_above_the_valence_edge_eV": 2.271, "optical_mass_in_electron_masses": 0.428, "unscreened_plasma_energy_eV": 2.94}, "undoped_in_a_uniform_background": {"gap_change_eV": -0.07, "fermi_level_above_the_conduction_edge_eV": 0.486, "optical_mass_in_electron_masses": 0.424, "unscreened_plasma_energy_eV": 2.95}, "undoped_with_rigid_bands": {"fermi_level_above_the_conduction_edge_eV": 0.476, "optical_mass_in_electron_masses": 0.432, "unscreened_plasma_energy_eV": 2.92, "states_at_the_fermi_level_per_eV_cm3": 9.5e+21}}, "band_at_the_fermi_surface": {"slope_over_the_undoped_band's": 1.01, "at_each_pair_of_k_points": [0.99, 1.01, 1.01, 1.02], "with_only_the_seven_nearest_put_down_to_the_array": 1.01, "with_the_array's_own_slowing": 1.0, "weight_kept_percent": 97, "on_the_dopant_percent": 5.8, "mostly_in_its_shell": "p", "on_the_replaced_atom_when_undoped_percent": 2.4}, "scattering_potential_for_electrons_eV_ang3": 37.0, "notes": ["The dopant's effect on the Fermi level's depth is uncertain. Against the uniform background it's +0.00 eV by the sampled k-points, but -0.05 eV by the two cells' own k-meshes, of a depth of 0.49 eV."]}, "r²SCAN, a meta-GGA": {"k_mesh": "6×6×6, shifted off Γ", "spin": "It was run without spin.", "outcome": "Each dopant gives 1 free electron to the host's conduction band, or 2.7×10²¹ cm⁻³.", "undoped_gap_eV": 1.411, "gap_change_eV": -0.119, "conduction_edge": {"shift_eV": -0.209, "weight_kept_percent": 98, "on_the_dopant_percent": 5.7}, "valence_edge": {"shift_eV": -0.09, "weight_kept_percent": 99, "on_the_dopant_percent": 2.5}, "free_electrons": {"with_the_dopant": {"fermi_level_above_the_conduction_edge_eV": 0.472, "fermi_level_above_the_valence_edge_eV": 1.764, "optical_mass_in_electron_masses": 0.445, "unscreened_plasma_energy_eV": 2.88}, "undoped_in_a_uniform_background": {"gap_change_eV": -0.02, "fermi_level_above_the_conduction_edge_eV": 0.469, "optical_mass_in_electron_masses": 0.441, "unscreened_plasma_energy_eV": 2.89}, "undoped_with_rigid_bands": {"fermi_level_above_the_conduction_edge_eV": 0.468, "optical_mass_in_electron_masses": 0.442, "unscreened_plasma_energy_eV": 2.89, "states_at_the_fermi_level_per_eV_cm3": 9.4e+21}, "rigid_bands'_change_with_spin_orbit_coupling": {"fermi_level's_depth_eV": 0.0, "optical_mass_percent": 0}}, "band_at_the_fermi_surface": {"slope_over_the_undoped_band's": 0.99, "at_each_pair_of_k_points": [0.97, 0.99, 0.99, 1.0], "with_only_the_seven_nearest_put_down_to_the_array": 0.99, "with_the_array's_own_slowing": 0.99, "weight_kept_percent": 97, "on_the_dopant_percent": 5.6, "mostly_in_its_shell": "p", "on_the_replaced_atom_when_undoped_percent": 2.4}, "scattering_potential_for_electrons_eV_ang3": 34.0, "notes": ["The dopant's effect on the Fermi level's depth is uncertain, as another method's note shows."]}, "TASK, a meta-GGA made for band gaps": {"k_mesh": "6×6×6, shifted off Γ", "spin": "It was run without spin.", "outcome": "Each dopant gives 1 free electron to the host's conduction band, or 2.7×10²¹ cm⁻³.", "undoped_gap_eV": 1.479, "gap_change_eV": -0.128, "conduction_edge": {"shift_eV": -0.216, "weight_kept_percent": 99, "on_the_dopant_percent": 5.5}, "valence_edge": {"shift_eV": -0.087, "weight_kept_percent": 99, "on_the_dopant_percent": 2.5}, "free_electrons": {"with_the_dopant": {"fermi_level_above_the_conduction_edge_eV": 0.5, "fermi_level_above_the_valence_edge_eV": 1.851, "optical_mass_in_electron_masses": 0.42, "unscreened_plasma_energy_eV": 2.97}, "undoped_in_a_uniform_background": {"gap_change_eV": -0.038, "fermi_level_above_the_conduction_edge_eV": 0.5, "optical_mass_in_electron_masses": 0.415, "unscreened_plasma_energy_eV": 2.98}, "undoped_with_rigid_bands": {"fermi_level_above_the_conduction_edge_eV": 0.496, "optical_mass_in_electron_masses": 0.417, "unscreened_plasma_energy_eV": 2.98, "states_at_the_fermi_level_per_eV_cm3": 8.7e+21}}, "band_at_the_fermi_surface": {"slope_over_the_undoped_band's": 0.99, "at_each_pair_of_k_points": [0.97, 0.99, 0.99, 1.0], "with_only_the_seven_nearest_put_down_to_the_array": 0.99, "with_the_array's_own_slowing": 0.99, "weight_kept_percent": 98, "on_the_dopant_percent": 5.4, "mostly_in_its_shell": "p", "on_the_replaced_atom_when_undoped_percent": 2.3}, "scattering_potential_for_electrons_eV_ang3": 33.0, "notes": ["The dopant's effect on the Fermi level's depth is uncertain, as another method's note shows."]}, "LAK, a meta-GGA made for gaps and bonding": {"k_mesh": "6×6×6, shifted off Γ", "spin": "It was run without spin.", "outcome": "Each dopant gives 1 free electron to the host's conduction band, or 2.7×10²¹ cm⁻³.", "undoped_gap_eV": 1.767, "gap_change_eV": -0.131, "conduction_edge": {"shift_eV": -0.22, "weight_kept_percent": 98, "on_the_dopant_percent": 5.8}, "valence_edge": {"shift_eV": -0.089, "weight_kept_percent": 99, "on_the_dopant_percent": 2.5}, "free_electrons": {"with_the_dopant": {"fermi_level_above_the_conduction_edge_eV": 0.465, "fermi_level_above_the_valence_edge_eV": 2.101, "optical_mass_in_electron_masses": 0.453, "unscreened_plasma_energy_eV": 2.85}, "undoped_in_a_uniform_background": {"gap_change_eV": -0.022, "fermi_level_above_the_conduction_edge_eV": 0.462, "optical_mass_in_electron_masses": 0.45, "unscreened_plasma_energy_eV": 2.86}, "undoped_with_rigid_bands": {"fermi_level_above_the_conduction_edge_eV": 0.46, "optical_mass_in_electron_masses": 0.451, "unscreened_plasma_energy_eV": 2.86, "states_at_the_fermi_level_per_eV_cm3": 9.4e+21}}, "band_at_the_fermi_surface": {"slope_over_the_undoped_band's": 0.99, "at_each_pair_of_k_points": [0.98, 1.0, 0.99, 1.0], "with_only_the_seven_nearest_put_down_to_the_array": 0.99, "with_the_array's_own_slowing": 0.99, "weight_kept_percent": 97, "on_the_dopant_percent": 5.7, "mostly_in_its_shell": "p", "on_the_replaced_atom_when_undoped_percent": 2.3}, "scattering_potential_for_electrons_eV_ang3": 36.0, "notes": ["The dopant's effect on the Fermi level's depth is uncertain, as another method's note shows."]}, "agreement": "The methods agree on the number of free carriers. At the undoped lattice the gap narrows in HSE06, r²SCAN, TASK and LAK. Against the rigid bands', the optical mass changes by no more than 8% in HSE06, r²SCAN, TASK and LAK."}, "run_times": ["PBEsol relaxation of a doped cell in VASP, 6 runs (64 atoms): 138 to 309 s each on 8 vCPUs (AMD EPYC, Intel Xeon).", "r²SCAN relaxation of a doped cell in VASP (64 atoms): 200 s on 16 vCPUs (AMD EPYC).", "r²SCAN relaxation of a doped cell in VASP (64 atoms): 318 s on 32 vCPUs (AMD EPYC).", "r²SCAN relaxation of a doped cell in VASP, 2 runs (32 atoms): 109 to 183 s each on 8 vCPUs (AMD EPYC).", "r²SCAN bands of the doped cell in VASP, 2 runs (32 atoms): 143 to 190 s each on 8 vCPUs (Intel Xeon).", "r²SCAN stress of the doped cell in VASP, 2 runs (32 atoms): 148 to 155 s each on 8 vCPUs (AMD EPYC, Intel Xeon).", "r²SCAN stress of the undoped cell in VASP (32 atoms): 216 s on 8 vCPUs (AMD EPYC).", "r²SCAN bands of the undoped cell in VASP (32 atoms): 206 s on 8 vCPUs (Intel Xeon).", "r²SCAN bands of the undoped cell with carriers in a uniform background in VASP (32 atoms): 232 s on 8 vCPUs (Intel Xeon).", "TASK bands of the doped cell in VASP (32 atoms): 203 s on 8 vCPUs (AMD EPYC).", "TASK bands of the undoped cell in VASP (32 atoms): 179 s on 8 vCPUs (AMD EPYC).", "TASK bands of the undoped cell with carriers in a uniform background in VASP (32 atoms): 239 s on 8 vCPUs (AMD EPYC).", "LAK bands of the doped cell in VASP (32 atoms): 194 s on 8 vCPUs (Intel Xeon).", "LAK bands of the undoped cell in VASP (32 atoms): 235 s on 8 vCPUs (Intel Xeon).", "LAK bands of the undoped cell with carriers in a uniform background in VASP (32 atoms): 226 s on 8 vCPUs (AMD EPYC).", "HSE06 bands of the doped cell in VASP (32 atoms): 665 s on 32 vCPUs (AMD EPYC).", "HSE06 bands of the undoped cell in VASP (32 atoms): 637 s on 32 vCPUs (AMD EPYC).", "HSE06 bands of the undoped cell with carriers in a uniform background in VASP (32 atoms): 627 s on 32 vCPUs (AMD EPYC)."]}